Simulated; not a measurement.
{"formula": "Ni2SbSe3", "space_group": "R-3m", "property": "optical response and colour of a metal", "method": {"name": "r²SCAN+rVV10", "program": "dft", "known_error": "In our tests on 21 metals, its reflectance near 633 nm missed the measured one by 4 percentage points in the median, but by 19 to 28 in copper, TiN and AuAl₂, and in an earlier test by 38 in VN."}, "notes": ["The spectrum is that of independent particles, without local fields or spin–orbit coupling. The free electrons' damping isn't calculated, but taken as 0.1 eV. The transitions between bands are smeared by 0.1 eV, and their lifetimes, which would smooth peaks and dips, are left out.", "A reflectance is a flat surface's at normal incidence, and the colour is that of its mirror reflection in daylight. They and ε are means over polarisations. The film is free-standing and has that mean ε, and the sunlight is AM1.5G. The sphere is far smaller than the wavelength, and a value for a range is a mean over photon energy.", "Local fields would change ε most for light polarised perpendicular to its layers.", "The lowest plasmon is taken as the first energy at which ε₁ rises through zero with an ε₂ under 2, or under 5 if that zero is sharp. The strongest peak of energy loss can lie far higher. Over 8 eV ε₁ often grazes zero, so the plasmon can be many eV wide, and another zero could have counted. Its energy hasn't been tested against measurement."], "values": {"unscreened_plasma_energy_of_free_electrons_eV": 4.15, "least_unscreened_plasma_energy_over_polarisations_eV": 3.38, "polarisation_of_plasmon_and_onset": "across c", "lowest_plasmon_eV": 19.73, "interband_onset_eV": null, "reflectance_percent": {"450 nm": 55, "550 nm": 57, "633 nm": 60, "650 nm": 61}, "permittivity_at_633_nm": {"ε1": -7.3, "ε2": 18}, "interband_ε2": {"0.5 eV": 79, "0.75 eV": 54, "1 eV": 33, "1.25 eV": 31, "1.5 eV": 27, "2 eV": 17, "3 eV": 10, "5 eV": 4.6}, "plasmonic_quality_−ε1/ε2_at_633_nm": 0.41, "colour_CIELAB": {"L*": 81, "a*": 0, "b*": 2, "C*": 2}, "sunlight_absorbed_by_an_opaque_piece_percent": 37, "daylight_through_a_10_nm_film_percent": 26, "width_of_hyperbolic_range_eV": 0.0, "absorption_of_a_small_sphere_in_water_um2_per_um3": {"400 to 700 nm": 19, "700 to 1350 nm": 5.0}, "mean_interband_ε2_from_800_to_2500_nm": 42}, "structure": {"cell": {"a": 6.958, "c": 16.687}, "sites": [["Ni", "3a", 0, 0, 0], ["Ni", "9e", 0.5, 0, 0], ["Sb", "6c", 0, 0, 0.2343], ["Se", "18h", 0.1655, 0.8345, 0.5918]], "relaxed_in": "r²SCAN+rVV10", "starting_structure": "a calculated one from the Alexandria database"}, "ground_state": {"method": "r²SCAN+rVV10", "program": "dft", "energy_above_hull_meV_per_atom": 102, "magnetic_order": "none"}, "notes_on_the_results": {"notes": ["The free electrons' plasma energy is 4.15 eV (4.5 across c and 3.4 along c). The plasmon is given for light polarised across c, where the crystal conducts best. That polarisation's ε₁ first rises through zero at 5.51 eV, but with an ε₂ of 3.5 that is too damped to count as a plasmon. With such a loss a zero counts only if its width is under a fifth of its energy, and this one's width is 2.32 eV. The lowest zero that is sharp, or has little loss, is the plasmon at 19.73 eV.", "Up to 8 eV, the mean ε₂ of the transitions between bands has a local peak of 5.2 at 6.4 eV. For light polarised across c, the ε₂ of the transitions between bands is already over 1 at 0.3 eV, the lowest energy that is looked at, so no onset is given. A clear window, in which it stays under 1 just above the plasmon, is looked for only where the plasmon lies under 5 eV.", "At 633 nm, by axis, ε is −9.2 + 21i across c and −3.6 + 12i along c. Depending on the polarisation, it reflects 64% across c and 53% along c, a contrast of 12 points by the unrounded values.", "The absorption of a small sphere of it in water has no strong, clear peak between 0.5 and 5 eV, but rises to 97 μm² per μm³ by 5 eV. The sphere's plasmon needs ε₁ near −3.5 and a small ε₂.", "From 5.51 eV to 6.49 eV, ε₁ is negative for one polarisation and positive for another, and that is the widest of several such stretches. But to count as hyperbolic it has to be larger in size than ε₂ in both, and no such range is 0.05 eV wide. Within that stretch it comes nearest at 5.68 eV, where ε is 0.46 + 3.5i across c and −0.60 + 4.6i along c."]}, "run_times": {"this_property": ["r²SCAN+rVV10 single point with independent-particle optics (12 atoms, 7×7×7 k-mesh, 189 bands, k·p interpolation between the k-points): 48 s on 16 vCPUs (AMD EPYC)."]}}